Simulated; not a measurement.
{"formula": "Bi3InMo2O12", "space_group": "C2/c", "property": "point defect", "of": {"defect": "Bi vacancy", "site": ["Bi", "4e", 0, 0.1601, 0.25]}, "method": {"name": "r²SCAN supercell at one k-point, searched from several starting structures in PBEsol, corrected for its size, and set against HSE06's band edges", "program": "VASP 6.6.1, with our DFT code for the band edges and the permittivity, and pydefect 0.10.1 for the correction"}, "notes": ["The remaining notes are on the crystal's structure and ground state.", "With spin–orbit coupling a gap in r²SCAN is usually too narrow, so it needn't be nearer the real one than the gap without."], "caution": "Some of these results are doubtful; see the notes after them.", "values": {"host_band_gap_eV": 3.96, "stable_charges": null, "transition_levels": [{"charges": "+2/+1", "above_valence_band_eV": 0.14, "below_conduction_band_eV": 3.82}, {"charges": "+1/0", "above_valence_band_eV": 1.15, "below_conduction_band_eV": 2.8}, {"charges": "0/-1", "above_valence_band_eV": null, "below_conduction_band_eV": null}, {"charges": "-1/-3", "above_valence_band_eV": null, "below_conduction_band_eV": null}], "formation_energy_with_fermi_level_at_valence_band_top_eV": {"+3": 3.42, "+2": 3.04, "+1": 3.18, "0": 4.33, "-1": null, "-3": 8.63}, "formation_energy_with_fermi_level_in_mid_gap_eV": 2.7, "growth_for_these_energies": {"favours_the_defect": "most", "chemical_potentials_from_elements_at_0_K_eV": {"Bi": -2.1}, "in_equilibrium_with": ["O₂ gas at 1000 K and 1 bar", "solid In₂Mo₃O₁₂ from the Materials Project", "solid Bi₂Mo₃O₁₂ from the Materials Project"]}, "opposite_growth": {"chemical_potentials_from_elements_at_0_K_eV": {"Bi": 0.0}, "in_equilibrium_with": ["elemental Bi"], "adds_to_formation_energy_eV": 2.1}, "unpaired_electrons": {"+2": 1, "+1": 2, "0": 1, "-1": 0, "-3": 0}}, "structure": {"cell": {"a": 17.058, "b": 11.62, "c": 5.37, "beta": 104.87}, "sites": [["Bi", "4e", 0, 0.1601, 0.25], ["Bi", "8f", 0.1563, 0.3822, 0.4352], ["In", "4e", 0, 0.5937, 0.25], ["Mo", "8f", 0.1683, 0.1276, 0.9274], ["O", "8f", 0.0516, 0.2921, 0.5255], ["O", "8f", 0.0854, 0.477, 0.0869], ["O", "8f", 0.0957, 0.0428, 0.7197], ["O", "8f", 0.1159, 0.2146, 0.118], ["O", "8f", 0.2163, 0.2126, 0.7381], ["O", "8f", 0.2466, 0.045, 0.1326]], "relaxed_in": "r²SCAN", "starting_structure": "a guess, made by putting other elements into another crystal's structure, and relaxing or resizing it with learned potentials"}, "ground_state": {"method": "r²SCAN", "program": "our DFT code", "energy_above_hull_meV_per_atom": 0, "magnetic_order": "none"}, "notes_on_the_results": {"notes": ["Charges from +3 to −3 were calculated, in a supercell of 72 atoms whose images lie 10.6 Å apart. There, at one mean-value k-point, away from Γ, VASP relaxed 43 defect structures with PBEsol, and then, with r²SCAN, the best at each charge that the defect held. A relaxation stops, often at its first step in the second functional, once it is predicted to gain under 4 meV more in the first or 8 meV in the second, and that gain is counted. One that runs out of steps may have up to 50 meV left. The size correction (after Kumagai and Oba) uses a static permittivity of 21 to 27 by axis. Of two sites it is on the one that is lowest at a charge of −3, by 0.24 eV in PBEsol. Its other charges were started only there, and on another site its levels may differ.", "Aligned by the mean electrostatic potential, HSE06's valence-band top lies 0.49 eV below r²SCAN's, and its conduction-band bottom 0.29 eV above r²SCAN's, whose gap is 3.18 eV with the supercell's settings. These values leave out spin–orbit coupling, which narrows the ground state's gap by 0.15 eV. Unless it is said below, a deep level stays put while those edges move, so its depth changes by that edge's shift.", "At a charge of −3, its 4 nearest O (at first 2.16 to 2.35 Å away) move by 0.2 to 0.5 Å outwards. At a charge of 0, with one unpaired electron and 90% of the atoms' spin on two O, its 4 nearest O (at first 2.16 to 2.35 Å away) move by up to 0.3 Å outwards and 0.3 Å inwards, and two O have formed a bond of 1.33 Å. At a charge of +1, with two unpaired electrons and 96% of the atoms' spin on two O, one O atom nearby moves 1.0 Å towards the site, and then has 1 O at 1.23 Å, while one other O atom moves 1.0 Å towards the site. At a charge of +2, with one unpaired electron and 85% of the atoms' spin on two O, one O atom nearby moves 2.5 Å, into the empty site, and then has 2 O at 1.31 to 1.46 Å.", "At a charge of +3 it or the atoms near it can rearrange, but the best such structure that was found misses being stable by 0.38 eV where it comes nearest: one O atom nearby moves 2.7 Å, into the empty site, and then has 2 O at 1.27 to 1.45 Å, while 2 other O atoms move 1.8 to 2.0 Å.", "The following capture's numbers are only for information, and aren't settled, since the energy of one of its two charges isn't. At a charge of 0 the defect can capture an electron from the conduction-band bottom, which frees 2.25 eV. The atoms then move, by 4.4 amu^½ Å in mass-weighted distance, and give 1.32 eV to phonons, so the emission peaks at 0.93 eV. Of that relaxation, 0.31 eV is the correction for the cell's size, mostly for the ions' polarisation beyond it. The motion and its forces are only those within the cell. By the forces that set off that motion, the phonons' mean energy is 76 meV, and so the Huang–Rhys factor is 17. That makes the band 0.75 eV wide at half its height in the cold, and 0.79 eV at 300 K. The two states' parabolas cross 0.16 eV up, which is the classical barrier to capture without light. Any error in HSE06's gap passes into these energies. This capture is at the level (0/−1), 1.70 eV above the valence-band top and 2.25 eV below the conduction-band bottom. That isn't among the levels above, since the state at a charge of −1 misses being stable by 0.27 eV where it comes nearest. In that state, its 4 nearest O (at first 2.16 to 2.35 Å away) move by up to 0.3 Å outwards and 0.3 Å inwards, and two O have formed a bond of 1.46 Å.", "At a charge of −1 or above, the vacancy's holes can bond the anions around it in many ways. So further starting structures brought those anions together, or moved one towards the empty site. The most promising new structures, if any, were also relaxed in r²SCAN, and count where it finds them clearly lower. A still lower one isn't ruled out. That near the valence-band top, and at so high a charge, (+2/+1) may not lie in the gap at all, given the error of the correction for the cell's size.", "The closed shell at a charge of −1 came out unstable beside a stable open one, from whose structure it wasn't started. So a lower form or spin of it may have been missed, and its energy and levels aren't settled. With the Fermi level at the valence-band top, In on Bi's site and a distant vacancy of In together cost 2.0 eV less, so there this vacancy may turn into such a pair.", "These numbers aren't settled, and are only for information. The charges that came out stable are +2, +1, 0 and −3. With the Fermi level at the valence-band top, the formation energy came out at 6.03 eV at a charge of −1. Counted from the valence-band top, the runs put the level (0/−3) at 1.43 eV.", "With the Fermi level at the valence-band top, the formation energy is 7.37 eV at a charge of −2. By these runs that charge is never stable.", "O₂ is taken as no richer than at 1000 K and 1 bar, and all else is at 0 K. With the Fermi level less than 1.08 eV below the conduction-band bottom its energy is below zero, so it would form until it had pushed the Fermi level back.", "The size correction reaches 1.7 eV, so the energy at a charge of −3 is less sure. The level (+2/+1) lies inside r²SCAN's own valence band, and would leave the gap if it moved with that edge to HSE06's. By this method, the last hole at a charge of +2 is bound hardly more deeply, if at all, than one that traps itself in the perfect crystal, which gains 0.35 eV with its self-interaction avoided. So it may belong or pass to the host, and that charge may not be stable. Each charge's spin was chosen at a k-point that splits degenerate levels, and in PBEsol unless another came close there, so a higher one may be the true one. Only the nearest neighbours are listed, so longer bonds may be left out. In such a compound of Bi and Mo, HSE06's gap may be too wide as well as too narrow, and the levels' depths err with it. The edges' error also passes into the formation energies of charged states, and of those with a shallow or localised carrier.", "The remaining notes are on the crystal's structure and ground state.", "The ground state's band edges weren't searched for again with spin–orbit coupling, so its gap with that may be too wide.", "Without spin–orbit coupling, a wide gap in r²SCAN of an oxide of Bi is typically within about 10% of the measured edge of absorption."], "on_the_method": {"known_error": "This sort of defect wasn't checked systematically, but donors' levels deeper than 0.1 eV were 0.4 eV from measured ones on average, and anion vacancies' 0.6 eV; formation energies were 0.5 eV off for Schottky and Frenkel pairs, nearly all in halides, and a like calculation of neutral oxygen vacancies was 0.8 eV off."}}, "run_times": {"this_property": ["Our DFT code, r²SCAN single point (36 atoms, 24 k-points): 15 s on 4 vCPUs (AMD EPYC).", "Our DFT code, r²SCAN single point (36 atoms, 105 k-points): 13 s on 16 vCPUs (AMD EPYC).", "Our DFT code, HSE06 single point with band energies (36 atoms, 12 k-points, bands at 4 k-points): 4.5 min on 16 vCPUs (Intel Xeon).", "Our DFT code, r²SCAN single point with band energies (36 atoms, 45 k-points, bands at 4 k-points): 21 s on 16 vCPUs (Intel Xeon).", "Our DFT code, r²SCAN DFPT Γ-point phonons, permittivity and Born charges with their ground state (36 atoms, 24 k-points, further k-points of its own for the field's response): 4.0 min on 16 vCPUs (Intel Xeon).", "pydefect, finite-size charge corrections, 60 runs: 1 to 4 s each on 4 vCPUs, summing to 2.2 min.", "Its runs, timed or not, include those on the perfect crystal, and any on an element, but not those behind its hull of competing phases."]}}